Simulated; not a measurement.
{"formula": "Ag7Zr6F31", "space_group": "R-3", "property": "surface energy and band edges", "of": {"face": "(0 2 -2 1)", "terminations": ["F, with F (out of AgF2) at 0.73 Å, half a plane of F at 0.97 Å, AgF (out of AgF2) at 1.67 Å, F at 1.81 Å, Zr at 1.96 Å, 2 F at 2.05 Å, half a plane of F at 2.26 Å, AgF (out of AgF2) at 2.54 Å, Zr at 2.78 Å, F at 2.99 Å, Zr at 3.16 Å and F at 3.47 Å beneath it as cut", "F, with F (out of AgF2) at 0.73 Å, half a plane of F at 0.97 Å, F (out of AgF2) at 1.69 Å, F at 1.81 Å, Zr at 1.96 Å, 2 F at 2.05 Å, half a plane of F at 2.26 Å, AgF (out of AgF2) at 2.54 Å, Zr at 2.78 Å, F at 2.99 Å, Zr at 3.16 Å and F at 3.47 Å beneath it as cut"]}, "method": {"name": "r²SCAN on a slab", "program": "dft"}, "notes": ["The cut isn't flat, but goes round some atoms.", "The cut breaks 21.5 Ag–F (2.44 to 2.63 Å) and 5.6 Zr–F (2.20 Å) bonds per nm², for the two new faces together.", "The slab's two sides differ, so its energy and stress are their means, and any pair of numbers is in the order of the terminations.", "The slab is bare and stoichiometric. A learned potential (PET-OMat) chose its cut.", "The remaining notes are on the crystal's structure and ground state.", "r²SCAN puts Cu's and Ag's filled d levels too high, so such a compound's gap is typically 1 to 2 eV too narrow, and can close."], "caution": "Some of these results are doubtful; see the notes after them.", "values": {"mean_surface_energy_J_per_m2": null, "ionisation_energy_eV": null, "electron_affinity_eV": null}, "structure": {"cell": {"a": 13.959, "c": 9.751}, "sites": [["Ag", "3a", 0, 0, 0], ["Ag", "18f", 0.0287, 0.4453, 0.6568], ["Zr", "18f", 0.0541, 0.8661, 0.3292], ["F", "3b", 0, 0, 0.5], ["F", "18f", 0.0229, 0.4475, 0.9261], ["F", "18f", 0.0363, 0.9108, 0.7174], ["F", "18f", 0.0413, 0.429, 0.4032], ["F", "18f", 0.048, 0.2104, 0.4976], ["F", "18f", 0.0547, 0.8752, 0.1175]], "relaxed_in": "r²SCAN", "starting_structure": "a measured one from the Crystallography Open Database", "slab": {"atoms": 132, "thickness_A": 15.4, "surface_cell": {"a": 10.35, "b": 10.35, "gamma": 95.2}}}, "ground_state": {"method": "r²SCAN", "program": "dft", "energy_above_hull_meV_per_atom": 0, "magnetic_order": "none"}, "notes_on_the_results": {"notes": ["As cut, the slab has an electric field inside, from a polar cut or from charge that passes between its sides, and it wasn't relaxed. Another termination of this face needn't have one. Such a field tilts a slab's levels, and makes its energy depend on its thickness. So its figures are unreliable, and none is given as a value."], "on_the_method": {"known_error": "None applies, since it gives no value."}}, "run_times": {"this_property": ["The learned potential PET-OMat, first guess at the structure, which DFT may not use (44 atoms): 9 s on 4 vCPUs (AMD EPYC).", "The learned potential PET-OMat, screening and relaxations of candidate slabs, 10 runs: from 7 s (at most 128 atoms) to 19 min (at most 200 atoms, 10 faces) on 16 vCPUs, summing to 46 min.", "r²SCAN single point, 17 runs: from 15 s (44 atoms, 32 k-points) to 11 min (132 atoms, 49 k-points, cell with vacuum) on 16 vCPUs, summing to 56 min.", "r²SCAN single point (44 atoms, 20 k-points): 36 s on 4 vCPUs (Intel Xeon).", "r²SCAN single point (132 atoms, 36 k-points, cell with vacuum): 6.2 min on 32 vCPUs (AMD EPYC).", "r²SCAN relaxation in a fixed cell, 3 runs (cell with vacuum): from 81 s (132 atoms, 4 k-points, 5 steps) to 4.7 min (264 atoms, 2 k-points, 13 steps) on 16 vCPUs (AMD EPYC), summing to 7.9 min.", "r²SCAN single point with band energies, 2 runs: 7 s (44 atoms, 3×3×3 k-mesh, bands at 1 k-point) and 6.6 min (264 atoms, 3 k-points, bands at 11 k-points, cell with vacuum) on 16 vCPUs (AMD EPYC).", "HSE06 single point with band energies (44 atoms, 3×3×3 k-mesh, bands at 1 k-point): 35 s on 32 vCPUs (Intel Xeon).", "Together these used 35 vCPU-hours.", "These runs were for 7 cuts of its faces together."]}}